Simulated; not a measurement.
{"formula": "KLi2BO3", "space_group": "Pnma", "property": "Seebeck coefficient against doping and temperature", "of": {"carriers": "electrons"}, "method": {"name": "Boltzmann equation at a constant relaxation time, on HSE06's bands with spin–orbit coupling, as our own script fitted them to its levels and r²SCAN's", "program": "The DFT code and BoltzTraP2 26.3.1", "known_error": "In our only tests with gaps over 1 eV in r²SCAN, on three oxides and TiCoSb, whose gaps reach 2.2 eV, it fell short of all 14 measured coefficients, typically by a third."}, "notes": ["BoltzTraP2 interpolated the bands from 86 k-points that symmetry leaves distinct, and misses further points near the edges by about 1 meV.", "Each mass is that of one parabolic band with as many electrons and the same conductivity or Seebeck coefficient.", "The values without an axis are for grains of all orientations side by side.", "While one sign of carrier conducts, the coefficient depends on how the relaxation time changes with energy, and not on its length. The second set of values has scattering in proportion to the density of states, which in doped crystals missed measurements by more, nearly always falling short, and sometimes had the wrong sign.", "The highest power factor is sought among the dopings of 10¹⁷ to 10²¹ per cm³ that give the coefficient the carriers' own sign, and leave the Fermi level within 0.5 eV of the gap.", "Doping only moves the Fermi level in the static crystal's bands, which is crude at 10²¹ per cm³. Phonon drag and polarons are left out, and whether the crystal can be so doped or so heated isn't calculated.", "The remaining notes are on the crystal's structure and ground state.", "The gap in r²SCAN is typically 20 to 30% too narrow, by our tests."], "caution": "Some of these results are doubtful; see the notes after them.", "structure": {"cell": {"a": 7.924, "b": 6.382, "c": 6.433}, "sites": [["K", "4c", 0.0061, 0.25, 0.1042], ["Li", "8d", 0.1402, 0.0398, 0.5344], ["B", "4c", 0.3454, 0.25, 0.8292], ["O", "4c", 0.4621, 0.25, 0.9924], ["O", "8d", 0.2111, 0.5597, 0.2571]], "relaxed_in": "r²SCAN", "starting_structure": "a measured one from the Crystallography Open Database"}, "values": {"net_doping_per_cm3": [1e+18, 1e+19, 1e+20, 1e+21], "seebeck_coefficient_microvolt_per_K": {"300 K": [-423, -231, -78, null], "600 K": [-513, -317, -138, null], "900 K": [-566, -369, -182, null]}, "seebeck_coefficient_with_scattering_by_density_of_states_microvolt_per_K": {"300 K": [-374, -187, -53, null], "600 K": [-465, -271, -101, null], "900 K": [-518, -321, -140, null]}, "seebeck_coefficient_by_axis_microvolt_per_K": {"a": {"300 K": [-423, -231, -79, null], "600 K": [-513, -317, -138, null], "900 K": [-566, -369, -182, null]}, "b": {"300 K": [-423, -231, -78, null], "600 K": [-513, -317, -138, null], "900 K": [-566, -369, -182, null]}, "c": {"300 K": [-423, -231, -78, null], "600 K": [-513, -317, -138, null], "900 K": [-566, -369, -182, null]}}, "conductivity_over_relaxation_time_1e18_per_ohm_m_s": {"300 K": [0.048, 0.48, 4.7, null], "600 K": [0.047, 0.47, 4.6, null], "900 K": [0.046, 0.46, 4.6, null]}, "conductivity_over_relaxation_time_by_axis_1e18_per_ohm_m_s": {"a": {"300 K": [0.054, 0.54, 5.3, null], "600 K": [0.053, 0.53, 5.3, null], "900 K": [0.052, 0.52, 5.2, null]}, "b": {"300 K": [0.047, 0.47, 4.6, null], "600 K": [0.046, 0.46, 4.5, null], "900 K": [0.045, 0.45, 4.4, null]}, "c": {"300 K": [0.043, 0.43, 4.2, null], "600 K": [0.043, 0.42, 4.2, null], "900 K": [0.042, 0.42, 4.1, null]}}, "fermi_level_above_the_conduction_band_bottom_eV": {"300 K": [-0.06, 0.0, 0.13, null], "600 K": [-0.18, -0.05, 0.11, null], "900 K": [-0.32, -0.13, 0.08, null]}, "conductivity_mass_in_electron_masses": {"300 K": [0.58, 0.59, 0.6, null], "600 K": [0.59, 0.6, 0.61, null], "900 K": [0.61, 0.61, 0.62, null]}, "seebeck_mass_in_electron_masses": {"300 K": [0.58, 0.58, 0.59, null], "600 K": [0.58, 0.58, 0.59, null], "900 K": [0.59, 0.59, 0.59, null]}, "highest_power_factor_over_relaxation_time_1e10_W_per_m_K2_s": {"300 K": 3.2, "600 K": 8.9, "900 K": 16}, "doping_at_that_power_factor_per_cm3": {"300 K": 4e+19, "600 K": 1e+20, "900 K": 2e+20}, "seebeck_coefficient_at_that_power_factor_microvolt_per_K": {"300 K": -130, "600 K": -136, "900 K": -132}, "gap_of_these_bands_eV": 5.97}, "ground_state": {"method": "r²SCAN", "program": "dft", "energy_above_hull_meV_per_atom": 0, "magnetic_order": "none"}, "notes_on_the_results": {"notes": ["The bands are r²SCAN's, corrected by a fit to HSE06's own levels at 38 k-points. Near the edges the fit misses a point that is left out of it by about 2 meV, on average.", "The bands have a gap of 5.97 eV, against a gap of 4.91 eV in r²SCAN with spin–orbit coupling.", "Within 0.3 eV of their bottom, the conduction bands have minima at Γ (one valley).", "A null Seebeck coefficient at one doping is where the Fermi level would lie over 0.5 eV beyond the gap, which wasn't calculated."]}, "run_times": {"this_property": ["r²SCAN+SOC single point with band energies, 5 runs (28 atoms, 36 k-points): from 14 s (bands at 4 k-points) to 30 s (bands at 61 k-points) on 16 vCPUs (AMD EPYC), summing to 1.8 min.", "Gaussian-process model of a hybrid's correction to the bands, 3 runs: 1 to 2 s each on 4 vCPUs, summing to 4 s.", "HSE06+SOC single point with band energies, 4 runs (28 atoms, 3×3×3 k-mesh, light settings): from 65 s (bands at 6 k-points) to 1.7 min (bands at 9 k-points) on 32 vCPUs (AMD EPYC), summing to 5.2 min.", "BoltzTraP2, band interpolation and Boltzmann transport (28 atoms, 18 bands, 86 irreducible k-points): 5 s on 4 vCPUs (Intel Xeon).", "BoltzTraP2, band interpolation and search for valleys (28 atoms, 18 bands, 86 irreducible k-points): 3 s on 4 vCPUs (Intel Xeon).", "Together these used 3.2 vCPU-hours."]}}